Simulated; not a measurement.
{"formula": "Ag2SbBr6", "space_group": "Pnnm", "property": "Mössbauer parameters", "of": {"nucleus": "121Sb"}, "method": {"name": "r²SCAN+rVV10", "program": "dft", "known_error": "In our tests its isomer shifts missed 16 measured ones by 0.5 mm/s on average, and its quadrupole couplings missed 83 measured ones of various elements, three of them Sb's, by 10% in the median."}, "notes": ["The parameters are for atoms at rest. Velocities are for the γ ray of 37.13 keV. The coupling is eQVzz, for the ground level's tabulated quadrupole moment Q of −543 mb (Stone, IAEA, INDC(NDS)-0833, 2021).", "The isomer shift is against InSb, from the density at the nucleus by a straight line that is fitted to the measured shifts of 16 sites. In our tests that line put InSb itself at +0.47 mm/s, and not at zero. How well it ranks similar crystals hasn't been tested.", "Spin–orbit coupling is left out, which can move the gradients at and beside Sb. In our tests it moved some heavy elements' by next to nothing, and Bi's in Bi₂Se₃ by over half."], "caution": "The crystal's structure or ground state is in some doubt; see the notes after the results.", "values": {"sites": {"Sb": {"isomer_shift_mm_per_s": -7.11, "quadrupole_coupling_mm_per_s": 0.82, "Vzz_1e21_V_per_m2": -1.87, "asymmetry": 0.44, "Vzz_axis": "at 47° to its shortest bond (to Br)"}}}, "structure": {"cell": {"a": 6.342, "b": 6.82, "c": 11.945}, "sites": [["Ag", "4e", 0, 0, 0.1671], ["Sb", "2c", 0, 0.5, 0], ["Br", "4g", 0.2562, 0.1745, 0], ["Br", "8h", 0.247, 0.6657, 0.1649]], "relaxed_in": "r²SCAN+rVV10", "starting_structure": "a calculated one from the Alexandria database"}, "ground_state": {"method": "r²SCAN+rVV10", "program": "dft", "energy_above_hull_meV_per_atom": 22, "magnetic_order": "none"}, "notes_on_the_results": {"notes": ["By Löwdin's projections, Sb's valence shell holds 1.86 s and 2.19 p electrons, of which the p orbital along the axis of Vzz holds 0.74 electrons, and the two across it 0.73 each on average. These counts move charge from anions to cations, so they compare only between sites with like neighbours, and to about 0.03 electron. In our tests an imbalance of under 0.2 electron followed the gradient poorly. In a few test crystals an s electron was worth about −19 mm/s of shift, and a p electron +1.", "The remaining notes are on the crystal's structure and ground state.", "In our runs, under 1% of the halogen-rich crystals that began from a measured structure were metals without moments. So the real crystal may distort, split its valences or take moments, and have a gap, though HSE06 seldom opened one in such a metal's own structure."]}, "run_times": {"this_property": ["r²SCAN+rVV10 single point with electric field gradients, 2 runs (18 atoms): 29 s (392 k-points) and 33 s (180 k-points) on 16 vCPUs (Intel Xeon).", "r²SCAN+rVV10 single point (18 atoms, 180 k-points): 41 s on 16 vCPUs (Intel Xeon).", "Together these used 27 vCPU-minutes."]}}